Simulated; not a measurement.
{"material": "KTaO₃/Ba₀.₅Sr₀.₅TiO₃ on NaTaO₃(001)", "family": "junctions of perovskite oxides", "design": {"substrate": "NaTaO3", "face": "001", "first": "KTaO3", "second": "Ba0.5Sr0.5TiO3"}, "junction": "KTaO₃/Ba₀.₅Sr₀.₅TiO₃ on NaTaO₃(001)", "structure": "perovskite", "substrate": "NaTaO₃", "face": "(001)", "method": {"program": "dft", "version": "0.2.0 for most permittivities and relaxations of superlattices", "settings": "PAW at 520 eV. Each layer is relaxed in r²SCAN as a strained bulk crystal. Its band edges are those of a dielectric-dependent hybrid, which is PBE0 with its share of exact exchange set once to the inverse of the layer's electronic permittivity in r²SCAN. r²SCAN adds the shifts from a finer k-mesh and from spin–orbit coupling. The potentials at the atoms of an r²SCAN superlattice line up the two layers, whose middles are held while the interfaces relax, and the barriers are the mean of its two interfaces'."}, "check_against_measurements": {"summary": "The barrier for holes was compared with five measured junctions (Schafranek et al., 2011; Treske et al., 2015; Baniecki et al., 2017; Kim et al., 2019; Hoffmann et al., 2026), which are too few for a verdict. Two of the five are photoemission values that their authors think 0.3 and 0.4 eV too small, and two more junctions were left out since laboratories disagree. Its mean error was 0.58 eV in a value, more than the measured values' mean size of 0.34 eV, and 0.43 eV in a change between two junctions, which beats predicting no change (0.73 eV) only through one of the five. Two barriers calculated as 1.1 eV were measured as 0.16 and 0.30 eV, and one calculated as −0.54 eV as 0.15 eV. HSE06, which hadn't been chosen beforehand, did better on the same five, with 0.37 eV in a value and 0.16 eV in a change. The barrier for electrons did worse than predicting no change, with a mean error of 1.2 eV on six junctions, whose values were derived from valence offsets and gaps, or from tunnelling fits that their authors call underestimates (Kim et al., 2017 and 2019; Cho et al., 2021). Alloys and the gaps are unchecked.", "properties": {"barrier for holes": {"bar": "missed, with too few cases, an error in a change of 0.43 eV, against a bar of 0.35 and 0.73 for predicting no change, and an error in a value of 0.58 eV, against a bar of 0.17", "least_change_taken_as_resolved": "0.75 eV"}}, "failed": {"barrier for electrons": "an error in a change of 0.83 eV, against a bar of 0.13 and 0.27 for predicting no change"}}, "warnings": "An alloy is one small ordered cell, the interfaces are undoped, and the atoms don't vibrate. Whether a layer could be grown, or would relax its strain, separate or take another structure, is untested. Each bulk layer keeps a centre of inversion, so a ferroelectric is calculated unpolarised. The superlattice's free planes can polarise. In five junctions with a titanate, barring their moves in the plane changed the r²SCAN line-up by up to 0.05 eV. Relaxed in the DFT code's r²SCAN, eleven alloys' lattice constants lay from 0.1% below to 0.8% above the interpolated ones, so an alloy's strains can be out by that much. Two B cations in equal amounts are in rock-salt order, whose gap may be far from a random alloy's. The layers share an AO plane at one interface and a BO₂ plane at the other, and the barriers are the mean of the two. Those planes leave no charge even where the cations' valences differ, so any electron gas is left out.", "definitions": "The barrier for electrons is the second layer's conduction edge less the first's, and that for holes is the first's valence edge less the second's. Of the four methods, the last is the result, and the only one that the check against measurements speaks of. The substrate only sets the lattice in the plane. Strain is positive under tension, against a lattice that in an alloy is interpolated linearly between calculated ones.", "barriers_from_the_first_layer_into_the_second_eV": {"r²SCAN": {"electrons": -0.09, "holes": -0.399}, "HSE06": {"electrons": 0.017, "holes": -0.392}, "dielectric-dependent hybrid": {"electrons": -0.12, "holes": -0.583}, "that hybrid with spin–orbit coupling": {"electrons": 0.014, "holes": -0.583}}, "calculated_alignment": "between straddling and staggered, as one barrier is under 0.1 eV", "layers": [{"material": "KTaO₃", "is_an_ordered_model_of_an_alloy": false, "strains_along_the_cell_vectors_in_the_plane_percent": [-2.71, -2.71], "principal_strains_in_the_plane_percent": [-2.71, -2.71], "strain_along_the_growth_percent": 1.04, "mean_bonds_A": {"Ta–O": 1.966}, "mean_B_O_B_angles_degrees": {"in the plane": 180.0, "across the plane": 180.0}, "electronic_permittivity_r2scan": 4.85, "share_of_exact_exchange": 0.206, "orbitals_of_the_edges_r2scan": {"valence": {"O 2p": 0.999}, "conduction": {"Ta 5d": 1.0}}, "gap_eV": {"r²SCAN": 2.693, "HSE06": 3.655, "dielectric-dependent hybrid": 4.014, "that hybrid with spin–orbit coupling": 3.869}, "structure_before_relaxing_A": {"symbols": ["O", "O", "O", "O", "O", "O", "O", "O", "O", "O", "O", "O", "Ta", "Ta", "Ta", "Ta", "K", "K", "K", "K"], "cell": [[5.49, 0.0, 0.0], [0.0, 5.49, 0.0], [0.0, 0.0, 8.112702]], "positions": [[1.23525, 1.50975, -0.202828], [3.98025, 1.23525, 0.202828], [1.50975, 4.25475, -0.202828], [4.25475, 3.98025, 0.202828], [0.274486, 0.0, 2.028175], [2.470514, 2.745, 2.028175], [1.23525, 1.50975, 4.259179], [3.98025, 1.23525, 3.853523], [1.50975, 4.25475, 4.259179], [4.25475, 3.98025, 3.853523], [-0.274486, 0.0, 6.084526], [3.019486, 2.745, 6.084526], [0.0, 0.0, 0.0], [2.745, 2.745, 0.0], [0.0, 0.0, 4.056351], [2.745, 2.745, 4.056351], [2.745, 0.0, 2.028175], [0.0, 2.745, 2.028175], [2.745, 0.0, 6.084526], [0.0, 2.745, 6.084526]]}, "structure_after_relaxing_A": {"symbols": ["O", "O", "O", "O", "O", "O", "O", "O", "O", "O", "O", "O", "Ta", "Ta", "Ta", "Ta", "K", "K", "K", "K"], "cell": [[5.49, 0.0, 0.0], [0.0, 5.49, 0.0], [0.0, 0.0, 8.063143]], "positions": [[1.37218, 1.37282, 8.063195], [4.11718, 1.37218, -5.2e-05], [1.37282, 4.11782, 8.063195], [4.11782, 4.11718, -5.2e-05], [-6.1e-05, 1.2e-05, 2.015786], [2.745061, 2.745012, 2.015786], [1.37218, 1.37282, 4.03152], [4.11718, 1.37218, 4.031623], [1.37282, 4.11782, 4.03152], [4.11782, 4.11718, 4.031623], [5.490061, -1.2e-05, 6.047357], [2.744939, 2.744988, 6.047357], [0.0, -0.0, 0.0], [2.745, 2.745, 0.0], [0.0, -0.0, 4.031572], [2.745, 2.745, 4.031572], [2.745007, 3e-06, 2.015786], [-7e-06, 2.745003, 2.015786], [2.744993, -3e-06, 6.047357], [7e-06, 2.744997, 6.047357]]}}, {"material": "Ba₀.₅Sr₀.₅TiO₃", "is_an_ordered_model_of_an_alloy": true, "strains_along_the_cell_vectors_in_the_plane_percent": [-1.72, -1.72], "principal_strains_in_the_plane_percent": [-1.72, -1.72], "strain_along_the_growth_percent": 1.19, "mean_bonds_A": {"Ti–O": 1.96}, "mean_B_O_B_angles_degrees": {"in the plane": 178.3, "across the plane": 179.9}, "electronic_permittivity_r2scan": 5.81, "share_of_exact_exchange": 0.172, "orbitals_of_the_edges_r2scan": {"valence": {"O 2p": 0.999}, "conduction": {"Ti 3d": 1.0}}, "gap_eV": {"r²SCAN": 2.204, "HSE06": 3.281, "dielectric-dependent hybrid": 3.31, "that hybrid with spin–orbit coupling": 3.3}, "structure_before_relaxing_A": {"symbols": ["O", "O", "O", "O", "O", "O", "O", "O", "O", "O", "O", "O", "Ti", "Ti", "Ti", "Ti", "Ba", "Sr", "Ba", "Sr"], "cell": [[5.49, 0.0, 0.0], [0.0, 5.49, 0.0], [0.0, 0.0, 7.982598]], "positions": [[1.23525, 1.50975, -0.19956], [3.98025, 1.23525, 0.19956], [1.50975, 4.25475, -0.19956], [4.25475, 3.98025, 0.19956], [0.274507, 0.0, 1.995649], [2.470493, 2.745, 1.995649], [1.23525, 1.50975, 4.190859], [3.98025, 1.23525, 3.791739], [1.50975, 4.25475, 4.190859], [4.25475, 3.98025, 3.791739], [-0.274507, 0.0, 5.986948], [3.019507, 2.745, 5.986948], [0.0, 0.0, 0.0], [2.745, 2.745, 0.0], [0.0, 0.0, 3.991299], [2.745, 2.745, 3.991299], [2.745, 0.0, 1.995649], [0.0, 2.745, 1.995649], [2.745, 0.0, 5.986948], [0.0, 2.745, 5.986948]]}, "structure_after_relaxing_A": {"symbols": ["O", "O", "O", "O", "O", "O", "O", "O", "O", "O", "O", "O", "Ti", "Ti", "Ti", "Ti", "Ba", "Sr", "Ba", "Sr"], "cell": [[5.49, 0.0, 0.0], [0.0, 5.49, 0.0], [0.0, 0.0, 7.994351]], "positions": [[1.350478, 1.394553, 7.993576], [4.136653, 1.391607, 0.0013], [1.353347, 4.098393, 7.993051], [4.139522, 4.095447, 0.000776], [0.001412, -0.000193, 1.998588], [2.743493, 2.745812, 1.998588], [1.350478, 1.394553, 3.997951], [4.136653, 1.391607, 3.995876], [1.353347, 4.098393, 3.998476], [4.139522, 4.095447, 3.9964], [5.488588, 0.000193, 5.995764], [2.746507, 2.744188, 5.995764], [0.0, -0.0, 0.0], [2.745, 2.745, 0.0], [0.0, -0.0, 3.997176], [2.745, 2.745, 3.997176], [2.745405, 0.000547, 1.998588], [0.000608, 2.745553, 1.998588], [2.744595, -0.000547, 5.995764], [-0.000608, 2.744447, 5.995764]]}}], "superlattice": {"thicknesses_A": {"Ba₀.₅Sr₀.₅TiO₃": 22.0, "KTaO₃": 26.2}, "atoms_held": [1, 3, 6, 8, 11, 14, 17, 20, 23, 26, 29, 31, 34, 36, 39, 42, 45, 48, 51, 53, 56, 59, 63, 66, 70, 73, 76, 79, 82, 85, 89, 92, 95, 98, 102, 105, 108, 111, 115, 118], "structure_before_relaxing_A": {"symbols": ["O", "O", "O", "O", "O", "O", "O", "O", "O", "O", "O", "O", "O", "O", "O", "O", "O", "O", "O", "O", "O", "O", "O", "O", "O", "O", "O", "O", "O", "O", "O", "O", "O", "Ti", "Ti", "Ti", "Ti", "Ti", "Ti", "Ti", "Ti", "Ti", "Ti", "Ti", "Ba", "Ba", "Ba", "Sr", "Sr", "Sr", "Ba", "Ba", "Sr", "Sr", "Sr", "O", "O", "O", "O", "O", "O", "O", "O", "O", "O", "O", "O", "O", "O", "O", "O", "O", "O", "O", "O", "O", "O", "O", "O", "O", "O", "O", "O", "O", "O", "O", "O", "O", "O", "O", "O", "O", "O", "O", "Ta", "Ta", "Ta", "Ta", "Ta", "Ta", "Ta", "Ta", "Ta", "Ta", "Ta", "Ta", "Ta", "K", "K", "K", "K", "K", "K", "K", "K", "K", "K", "K", "K", "K"], "cell": [[5.49, 0.0, 0.0], [0.0, 5.49, 0.0], [0.0, 0.0, 48.18968]], "positions": [[1.350478, 1.394553, 48.188905], [1.350478, 1.394553, 7.993576], [1.350478, 1.394553, 15.987927], [4.136653, 1.391607, 7.995651], [4.136653, 1.391607, 15.990002], [1.353347, 4.098393, 48.18838], [1.353347, 4.098393, 7.993051], [1.353347, 4.098393, 15.987402], [4.139522, 4.095447, 7.995127], [4.139522, 4.095447, 15.989478], [0.001412, 5.489807, 1.998588], [0.001412, 5.489807, 9.992939], [0.001412, 5.489807, 17.98729], [2.743493, 2.745812, 1.998588], [2.743493, 2.745812, 9.992939], [2.743493, 2.745812, 17.98729], [1.350478, 1.394553, 3.997951], [1.350478, 1.394553, 11.992302], [1.350478, 1.394553, 19.986653], [4.136653, 1.391607, 3.995876], [4.136653, 1.391607, 11.990227], [4.136653, 1.391607, 19.984578], [1.353347, 4.098393, 3.998476], [1.353347, 4.098393, 11.992827], [1.353347, 4.098393, 19.987178], [4.139522, 4.095447, 3.9964], [4.139522, 4.095447, 11.990751], [4.139522, 4.095447, 19.985102], [5.488588, 0.000193, 5.995764], [5.488588, 0.000193, 13.990115], [2.746507, 2.744188, 5.995764], [2.746507, 2.744188, 13.990115], [2.746507, 2.744188, 21.984466], [0.0, 0.0, -0.0], [0.0, 0.0, 7.994351], [0.0, 0.0, 15.988702], [2.745, 2.745, 7.994351], [2.745, 2.745, 15.988702], [0.0, 0.0, 3.997176], [0.0, 0.0, 11.991527], [0.0, 0.0, 19.985878], [2.745, 2.745, 3.997176], [2.745, 2.745, 11.991527], [2.745, 2.745, 19.985878], [2.745405, 0.000547, 1.998588], [2.745405, 0.000547, 9.992939], [2.745405, 0.000547, 17.98729], [0.000608, 2.745553, 1.998588], [0.000608, 2.745553, 9.992939], [0.000608, 2.745553, 17.98729], [2.744595, 5.489453, 5.995764], [2.744595, 5.489453, 13.990115], [5.489392, 2.744447, 5.995764], [5.489392, 2.744447, 13.990115], [5.489392, 2.744447, 21.984466], [1.37218, 1.37282, 24.000303], [1.37218, 1.37282, 32.063446], [1.37218, 1.37282, 40.126589], [4.11718, 1.37218, 24.000199], [4.11718, 1.37218, 32.063342], [4.11718, 1.37218, 40.126485], [4.11718, 1.37218, 48.189628], [1.37282, 4.11782, 24.000303], [1.37282, 4.11782, 32.063446], [1.37282, 4.11782, 40.126589], [4.11782, 4.11718, 24.000199], [4.11782, 4.11718, 32.063342], [4.11782, 4.11718, 40.126485], [4.11782, 4.11718, 48.189628], [5.489939, 1.2e-05, 26.016037], [5.489939, 1.2e-05, 34.07918], [5.489939, 1.2e-05, 42.142323], [2.745061, 2.745012, 26.016037], [2.745061, 2.745012, 34.07918], [2.745061, 2.745012, 42.142323], [1.37218, 1.37282, 28.031771], [1.37218, 1.37282, 36.094914], [1.37218, 1.37282, 44.158057], [4.11718, 1.37218, 28.031874], [4.11718, 1.37218, 36.095017], [4.11718, 1.37218, 44.15816], [1.37282, 4.11782, 28.031771], [1.37282, 4.11782, 36.094914], [1.37282, 4.11782, 44.158057], [4.11782, 4.11718, 28.031874], [4.11782, 4.11718, 36.095017], [4.11782, 4.11718, 44.15816], [6.1e-05, 5.489988, 21.984465], [6.1e-05, 5.489988, 30.047608], [6.1e-05, 5.489988, 38.110751], [6.1e-05, 5.489988, 46.173894], [2.744939, 2.744988, 30.047608], [2.744939, 2.744988, 38.110751], [2.744939, 2.744988, 46.173894], [0.0, 0.0, 24.000251], [0.0, 0.0, 32.063394], [0.0, 0.0, 40.126537], [2.745, 2.745, 24.000251], [2.745, 2.745, 32.063394], [2.745, 2.745, 40.126537], [2.745, 2.745, -0.0], [0.0, 0.0, 28.031823], [0.0, 0.0, 36.094966], [0.0, 0.0, 44.158109], [2.745, 2.745, 28.031823], [2.745, 2.745, 36.094966], [2.745, 2.745, 44.158109], [2.745007, 3e-06, 26.016037], [2.745007, 3e-06, 34.07918], [2.745007, 3e-06, 42.142323], [5.489993, 2.745003, 26.016037], [5.489993, 2.745003, 34.07918], [5.489993, 2.745003, 42.142323], [2.744993, 5.489997, 21.984465], [2.744993, 5.489997, 30.047608], [2.744993, 5.489997, 38.110751], [2.744993, 5.489997, 46.173894], [7e-06, 2.744997, 30.047608], [7e-06, 2.744997, 38.110751], [7e-06, 2.744997, 46.173894]]}, "structure_after_relaxing_A": {"symbols": ["O", "O", "O", "O", "O", "O", "O", "O", "O", "O", "O", "O", "O", "O", "O", "O", "O", "O", "O", "O", "O", "O", "O", "O", "O", "O", "O", "O", "O", "O", "O", "O", "O", "Ti", "Ti", "Ti", "Ti", "Ti", "Ti", "Ti", "Ti", "Ti", "Ti", "Ti", "Ba", "Ba", "Ba", "Sr", "Sr", "Sr", "Ba", "Ba", "Sr", "Sr", "Sr", "O", "O", "O", "O", "O", "O", "O", "O", "O", "O", "O", "O", "O", "O", "O", "O", "O", "O", "O", "O", "O", "O", "O", "O", "O", "O", "O", "O", "O", "O", "O", "O", "O", "O", "O", "O", "O", "O", "O", "Ta", "Ta", "Ta", "Ta", "Ta", "Ta", "Ta", "Ta", "Ta", "Ta", "Ta", "Ta", "Ta", "K", "K", "K", "K", "K", "K", "K", "K", "K", "K", "K", "K", "K"], "cell": [[5.49, 0.0, 0.0], [0.0, 5.49, 0.0], [0.0, 0.0, 48.18968]], "positions": [[1.349664, 1.371077, 48.23189], [1.350478, 1.394553, 7.993576], [1.352375, 1.393705, 15.988137], [4.136653, 1.391607, 7.995651], [4.138163, 1.392759, 15.989803], [1.34977, 4.119122, 48.231783], [1.353347, 4.098393, 7.993051], [1.353723, 4.098408, 15.988425], [4.139522, 4.095447, 7.995127], [4.139204, 4.096927, 15.988935], [0.000491, 5.489965, 2.035359], [0.001412, 5.489807, 9.992939], [-2.6e-05, 5.489367, 17.989779], [2.745292, 2.7451, 1.98662], [2.743493, 2.745812, 9.992939], [2.743609, 2.744846, 17.989454], [1.355579, 1.398121, 4.007704], [1.350478, 1.394553, 11.992302], [1.34398, 1.393165, 19.975738], [4.135524, 1.398649, 4.007148], [4.136653, 1.391607, 11.990227], [4.149983, 1.406597, 19.979315], [1.355102, 4.091509, 4.007835], [1.353347, 4.098393, 11.992827], [1.330608, 4.077345, 19.977868], [4.1351, 4.091893, 4.007384], [4.139522, 4.095447, 11.990751], [4.136407, 4.090489, 19.976086], [5.489407, 0.000278, 6.012913], [5.488588, 0.000193, 13.990115], [2.745713, 2.744864, 5.997386], [2.746507, 2.744188, 13.990115], [2.743108, 2.744843, 22.012254], [0.000705, 6e-06, -0.092349], [0.0, 0.0, 7.994351], [-0.001315, -0.001037, 15.983654], [2.745, 2.745, 7.994351], [2.743759, 2.743914, 15.984332], [0.000115, 6.6e-05, 3.965509], [0.0, 0.0, 11.991527], [0.008072, 0.005169, 19.968539], [2.745222, 2.745031, 4.035598], [2.745, 2.745, 11.991527], [2.752949, 2.750185, 19.969232], [2.745362, 6.6e-05, 2.026463], [2.745405, 0.000547, 9.992939], [2.745736, 0.000354, 18.006242], [0.000292, 2.745075, 2.037962], [0.000608, 2.745553, 9.992939], [0.000964, 2.7455, 17.982024], [2.744916, 5.490013, 6.002456], [2.744595, 5.489453, 13.990115], [5.489955, 2.745058, 6.005237], [5.489392, 2.744447, 13.990115], [5.49071, 2.745254, 21.825985], [1.190733, 1.554058, 23.945924], [1.37218, 1.37282, 32.063446], [1.373073, 1.374624, 40.125072], [3.968565, 1.223539, 23.99781], [4.11718, 1.37218, 32.063342], [4.115436, 1.373097, 40.124983], [4.140456, 1.370816, 48.232128], [1.522448, 4.267265, 23.998496], [1.37282, 4.11782, 32.063446], [1.374592, 4.116942, 40.125066], [4.299605, 3.935179, 23.945092], [4.11782, 4.11718, 32.063342], [4.116958, 4.115418, 40.124978], [4.140524, 4.119203, 48.232107], [5.489658, -0.000329, 26.013694], [5.489939, 1.2e-05, 34.07918], [5.48999, 5.9e-05, 42.136102], [2.74503, 2.744976, 26.013648], [2.745061, 2.745012, 34.07918], [2.745104, 2.745059, 42.136947], [1.389779, 1.354947, 28.032704], [1.37218, 1.37282, 36.094914], [1.376373, 1.370394, 44.153806], [4.134455, 1.389526, 28.036878], [4.11718, 1.37218, 36.095017], [4.119469, 1.375867, 44.153579], [1.355107, 4.100119, 28.036876], [1.37282, 4.11782, 36.094914], [1.37092, 4.114294, 44.153654], [4.099812, 4.134874, 28.032874], [4.11782, 4.11718, 36.095017], [4.113937, 4.119796, 44.153771], [-0.000271, 5.48915, 22.012451], [-4.8e-05, 5.489974, 30.049664], [6.1e-05, 5.489988, 38.110751], [8.7e-05, 5.490061, 46.166263], [2.744883, 2.744944, 30.049809], [2.744939, 2.744988, 38.110751], [2.745395, 2.745013, 46.16155], [-0.000592, -0.00102, 23.979571], [0.0, 0.0, 32.063394], [6.5e-05, 2.8e-05, 40.138584], [2.74432, 2.744434, 23.979774], [2.745, 2.745, 32.063394], [2.745071, 2.745028, 40.101634], [2.745793, 2.745004, -0.065745], [-9.3e-05, -6.4e-05, 28.028259], [0.0, 0.0, 36.094966], [0.000163, 3.9e-05, 44.180083], [2.744931, 2.744967, 28.028334], [2.745, 2.745, 36.094966], [2.745214, 2.745035, 44.112492], [2.744756, -0.000114, 26.036667], [2.745007, 3e-06, 34.07918], [2.745148, 4.4e-05, 42.137042], [5.489744, 2.744647, 26.03565], [5.489993, 2.745003, 34.07918], [5.490116, 2.745032, 42.137247], [2.745555, 5.490261, 21.882482], [2.744949, 5.489964, 30.048437], [2.744993, 5.489997, 38.110751], [2.745295, 5.490037, 46.188021], [-7.1e-05, 2.744955, 30.04845], [7e-06, 2.744997, 38.110751], [0.000381, 2.745037, 46.189487]]}}, "run_times": ["r²SCAN relaxation of a strained layer in the DFT code, 4 runs (20 atoms): 22 to 38 s each on 16 vCPUs (AMD EPYC, Intel Xeon).", "r²SCAN bands and permittivity of a strained layer in the DFT code (20 atoms): 361 s on 16 vCPUs (Intel Xeon).", "r²SCAN, HSE06, dielectric-dependent hybrid and spin–orbit levels of a strained layer in the DFT code, 2 runs (20 atoms): 166 to 177 s each on 16 vCPUs (Intel Xeon).", "r²SCAN bands and permittivity of a strained layer in the DFT code (20 atoms): 98 s on 16 vCPUs (Intel Xeon).", "r²SCAN relaxation of the superlattice (120 atoms): 273 s on 16 vCPUs (Intel Xeon)."]}